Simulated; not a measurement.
{"compound": "Ir(C15H27Si)(C6H10)", "formula": "C21H37IrSi", "g_per_mol": 509.8, "ligands_with_charges_guessed_from_their_bond_lengths": {"C15H27Si": "Cc1c(C)c([Si](C)(C)C(C)(C)C)[c-](C)c1C, bound by 5 C in the start", "C6H10": "C=C(C)C(=C)C, bound by 4 C in the start"}, "crystal": "This packing is hypothetical. The start is the measured structure of Rh(C15H27Si)(C6H10) (at 173 K, Esqueda et al., 2010, doi:10.1021/om100412q; COD 4066349), with its Rh replaced by Ir. A real crystal of the compound, if there is one, may pack or join in another way, which would probably make it less volatile. As it's used here, it's in P-1 and is made of molecules, with 2 C21H37IrSi in a primitive cell.", "method": "Plane-wave PAW DFT in VASP 6.6.1, at 520 eV, without spin–orbit coupling. rev-vdW-DF2 relaxed the crystal, with its cell and in its starting symmetry unless a mode at Γ proved clearly unstable, and the free molecule. r²SCAN-D4, r²SCAN+rVV10 and, in all but the dearest crystals, PBE0-D4 are single points on those structures. The compound is taken to stay this crystal and to evaporate whole: melting, other crystal forms, the loss of a ligand and decomposition weren't calculated, so a value doesn't show that it can be sublimed. Each molecule is in a cube that keeps it over 9 Å from its images, with a dipole correction. The crystal's k-mesh is 2×2×2 for its energies, in a primitive cell of 8.8×9.6×12.8 Å, and repeats over at least 10.5 Å for its relaxation. PBE0's exact exchange is cut off at 7 Å in both phases. No larger or smaller molecule was tried in the vapour. Its vibrations weren't calculated, so it has no vapour pressure, and the crystal's stability is untested.", "known_errors": ["In a check against measurements, rev-vdW-DF2 met our marks for enthalpies and temperatures, but missed our mark for changes between like compounds. They're mostly halides, carbonyls, cyclopentadienyls and β-diketonates, with no amide or alkoxide. Some vibrations, single points and gases' shapes were redone after its first scores.", "On 69 measured crystals the enthalpy's mean error was 13% in rev-vdW-DF2, 13% in r²SCAN-D4, 19% in r²SCAN+rVV10 and 11% in PBE0-D4, with biases of +8%, +3%, +17% and +3%. Part of that is the measurements', as two of one compound differ by 13% on average, in the 39 that have several. In rev-vdW-DF2 the change between 92 like pairs was off by 14 kJ/mol (81% of its mean size), with the right sign in 40 of the 53 changes of 10 kJ/mol or more.", "On 29, the kelvins at which a measured pressure is reached were off by 8%, 12%, 8% and 12%, in that order of methods, and the pressures by a mean 1.0, 1.6, 1.0 and 1.7 powers of ten. For the 16 metal-organics, hypothetical packings included, log10 of the calculated pressure over the measured one averaged +1.2, +1.9, +0.1 and +2.4, and 9 M(acac)3's entropies of sublimation were 12 to 20% too high, which r²SCAN+rVV10's high enthalpies offset.", "Hypothetical packings were off by 24% in 25 enthalpies and 15% in 6 temperatures, in rev-vdW-DF2. The worst temperature, ZrBr4's, was off by -44%.", "A second DFT program, our DFT code, repeated 44 early crystals' static energies on the same structures. It differed by a mean 1.5% in r²SCAN+rVV10, but was always lower in rev-vdW-DF2: by 4 to 7% for compounds with carbon, and by up to 18% for halides.", "In small crystals, 680 eV (six tested) or finer grids (five) moved the static energies by 0.6% at most. Another 3 Å on the least vacuum and the mesh's least repeat (eleven) moved them by up to 0.3%, or 2% in SbI3. A larger cell for the vibrations moved six crystals' entropies by up to 1.6%, and their lowest optical modes by up to 7%, but in 39 whose first cell had forces of over 0.04 eV/Å it moved the entropy by up to 6%, and in 17 of those a low mode by 10 to 58%. ", "For a random 30 early molecules of over 35 atoms, a longer search of the gas's shapes, from another seed, gained at most 0.6 kJ/mol (0.3% of the static energy). "], "spin": {"net_unpaired_electrons": "0", "about": "No other spin of the crystal's own molecule was calculated."}, "sublimation": [{"change": "Ir(C15H27Si)(C6H10), crystal → Ir(C15H27Si)(C6H10), gas", "static_energy_kJ_per_mol": {"rev-vdW-DF2": 126.8, "r²SCAN-D4": 113.9, "r²SCAN+rVV10": 132.1, "PBE0-D4": 107.8, "range": "24.3 kJ/mol, 20% of their mean size"}, "enthalpy_at_298_K_kJ_per_mol_guessed_as_2RT_less": {"rev-vdW-DF2": 121.8, "r²SCAN-D4": 108.9, "r²SCAN+rVV10": 127.1, "PBE0-D4": 102.9, "range": "24.2 kJ/mol, 21% of their mean size"}}], "parts_of_the_first_static_energy_kJ_per_mol": {"parting_the_rigid_molecules_in_rev-vdW-DF2": 129.9, "their_relaxing_in_the_gas_in_rev-vdW-DF2": -3.1, "the_D4_term_of_r²SCAN-D4": 81.5, "the_D4_term_of_PBE0-D4": 127.4}, "in_rev-vdW-DF2": {"mean_bonds_Å": {"relaxed_crystal": {"Ir–C": 2.187}, "gas": {"Ir–C": 2.188}}, "crystal": {"density_g_per_cm3": 1.606, "short_contacts_between_molecules_Å": {"C···H": 2.64, "H···H": 2.17, "C···C": 3.62}, "space_group": "P-1", "hall_symbol": "-P 1", "cell_Å_and_degrees": [8.803, 9.638, 12.821, 80.197, 81.126, 83.122], "fractional_sites": "Ir 0.6186 0.6708 0.1926; Si 0.9017 0.3610 0.2108; C 0.8304 0.1354 0.3784; C 0.0357 0.2790 0.4033; C 0.0921 0.1100 0.2707; C 0.5259 0.0053 0.1726; C 0.2897 0.8199 0.1272; C 0.5821 0.7815 0.4324; C 0.3303 0.5941 0.3922; C 0.9105 0.6655 0.3264; C 0.5003 0.3537 0.2599; C 0.8350 0.2762 0.1061; C 0.0701 0.4604 0.1405; C 0.9686 0.2147 0.3207; C 0.7319 0.8319 0.0820; C 0.5287 0.6689 0.0471; C 0.5715 0.8816 0.1136; C 0.4605 0.7931 0.0937; C 0.6131 0.6603 0.3707; C 0.4995 0.5742 0.3531; C 0.7622 0.6063 0.3214; C 0.5780 0.4665 0.2929; C 0.7444 0.4815 0.2747; H 0.7790 0.0839 0.3235; H 0.7389 0.2070 0.4160; H 0.8676 0.0514 0.4424; H 0.0719 0.1948 0.4674; H 0.1383 0.3346 0.3676; H 0.9498 0.3545 0.4415; H 0.1332 0.0262 0.3336; H 0.1939 0.1622 0.2278; H 0.0470 0.0571 0.2136; H 0.6207 0.0209 0.2151; H 0.5024 0.1034 0.1167; H 0.4222 0.9909 0.2319; H 0.2374 0.8999 0.0671; H 0.2620 0.8586 0.2045; H 0.2337 0.7221 0.1332; H 0.4659 0.8363 0.4262; H 0.6661 0.8602 0.4040; H 0.5896 0.7446 0.5181; H 0.3040 0.5400 0.4752; H 0.2615 0.5519 0.3422; H 0.2896 0.7070 0.3912; H 0.8899 0.7772 0.3377; H 0.9918 0.6599 0.2529; H 0.9675 0.6073 0.3940; H 0.5182 0.2511 0.3122; H 0.5442 0.3375 0.1775; H 0.3749 0.3822 0.2640; H 0.7595 0.1917 0.1390; H 0.9367 0.2293 0.0577; H 0.7724 0.3560 0.0519; H 0.0269 0.5618 0.0959; H 0.1405 0.3992 0.0818; H 0.1470 0.4828 0.1944; H 0.8187 0.8837 0.1106; H 0.7689 0.8045 0.0017; H 0.4493 0.5893 0.0474; H 0.6160 0.6783 0.9759"}, "gas": {"Ir(C15H27Si)(C6H10)": {"search": "The learned potential OrbMol-v2 relaxed 32 shaken starts, with any groups turned, and no other isomer tried. DFT relaxed the shape that it has in the crystal's start, and the potential's lowest. The first ended lower, by 1.8 kJ/mol. One ring was then turned halfway to its next atom and it was relaxed again, which gained under 0.3 kJ/mol, if anything.", "ligand_atoms_at_bonding_distance": "Ir has 9 C", "dipole_D": 2.11, "structure_Å": "Ir -0.494 0.595 0.568; Si 0.120 -2.148 -1.642; C 2.656 -3.421 -1.629; C 2.175 -1.951 -3.587; C 1.047 -4.183 -3.396; C -1.877 3.484 1.101; C -1.281 1.659 3.533; C 1.777 2.992 -0.216; C 2.390 1.119 2.280; C 0.510 1.246 -2.515; C 1.515 -1.828 1.582; C -0.669 -3.424 -0.493; C -1.247 -1.656 -2.849; C 1.563 -2.967 -2.610; C -2.396 1.272 -0.140; C -1.887 -0.284 1.933; C -2.036 1.990 1.070; C -1.757 1.137 2.207; C 1.454 1.535 -0.120; C 1.731 0.688 1.008; C 0.864 0.723 -1.155; C 1.313 -0.651 0.675; C 0.790 -0.668 -0.695; H 2.281 -4.163 -0.905; H 3.069 -2.569 -1.063; H 3.492 -3.891 -2.180; H 3.010 -2.415 -4.147; H 1.442 -1.593 -4.328; H 2.580 -1.074 -3.056; H 1.875 -4.657 -3.955; H 0.274 -3.900 -4.130; H 0.617 -4.950 -2.731; H -1.676 3.866 0.089; H -2.807 3.964 1.456; H -1.061 3.813 1.761; H -2.140 1.923 4.175; H -0.650 2.555 3.438; H -0.702 0.886 4.060; H 1.736 3.479 0.769; H 1.077 3.522 -0.878; H 2.794 3.147 -0.620; H 3.488 1.024 2.210; H 2.061 0.510 3.135; H 2.164 2.170 2.514; H 0.284 2.322 -2.476; H -0.366 0.739 -2.934; H 1.350 1.110 -3.219; H 2.474 -2.330 1.365; H 0.716 -2.570 1.474; H 1.538 -1.515 2.636; H 0.057 -4.036 0.062; H -1.287 -4.111 -1.094; H -1.331 -2.926 0.233; H -1.966 -0.982 -2.357; H -1.793 -2.562 -3.158; H -0.881 -1.165 -3.763; H -2.406 1.867 -1.061; H -3.174 0.501 -0.118; H -1.484 -0.955 2.700; H -2.790 -0.675 1.450"}}}, "run_times": ["r²SCAN single point on a molecule, to choose its spin, in VASP (60 atoms): 71 s on 16 vCPUs (AMD EPYC).", "rev-vdW-DF2 relaxation of a crystal and its cell in VASP (120 atoms): 1,198 s on 16 vCPUs (AMD EPYC).", "single points on a crystal, up to r²SCAN+rVV10, in VASP (120 atoms): 518 s on 16 vCPUs (AMD EPYC).", "single points on a crystal, up to PBE0, in VASP (120 atoms): 4,564 s on 16 vCPUs (AMD EPYC).", "rev-vdW-DF2 single point on a molecule in its crystal's shape, in VASP (60 atoms): 213 s on 16 vCPUs (AMD EPYC).", "a search of a molecule's shapes, with the learned potential OrbMol-v2 (60 atoms): 434 s on 8 vCPUs (AMD EPYC).", "rev-vdW-DF2 relaxation of a molecule in VASP, 3 runs (60 atoms): 1,057 to 1,721 s each on 16 vCPUs (AMD EPYC).", "single points on a molecule, up to r²SCAN+rVV10, in VASP (60 atoms): 377 s on 16 vCPUs (AMD EPYC).", "single points on a molecule, up to PBE0, in VASP (60 atoms): 391 s on 16 vCPUs (AMD EPYC)."]}